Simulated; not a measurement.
{"series": "On the (10-14) face of a dichloride of the CdCl₂ type, Hhfac hands one hfac to a metal atom, and leaves with one of the surface's halogen atoms", "what_changes": "the compound", "about": "These values are gathered from the members' own records, and the series may have further members that aren't given here. A pair of members is compared in the methods that have both. The methods disagree on it if two put it in opposite orders, each by more than any stated margin, and it's otherwise too close to tell if one is within that margin. Signs are counted likewise. A percentage is null where the mean size is within the margin. Agreement between methods doesn't show that they're right.", "quantities": [{"quantity": "the largest rise on the whole way from the reactants to the products, any desorption included, in eV", "methods_and_checks": ["A model of a step in thermal atomic layer etching. Materials and reagents are varied systematically, so this pair needn't be a known or workable etch. A star marks what is bound to the surface. Each gas is the one written molecule, though some would condense or form dimers, as those of Al and Ga do strongly. Plane-wave PAW DFT on slabs in the DFT code, with no zero-point terms. A learned potential proposed the structures, r²SCAN+rVV10 converged them, and any other method is a single point on those. This sort missed our check against the temperatures at which chlorosilanes begin to exchange Cl for F on fluoride powders, which tests only an order. Over 14 cases, the path's highest point over the free reagent in r²SCAN+rVV10 put 16 of 22 like pairs (73%) in the measured order, where the mark was 75% and chance gives 50%. No other reagent or sort of surface was tested. Si(CH₃)₄, which doesn't react, lay above SiCl₄ on 5 of the 5 fluorides that have both values, where the mark was 5 of 6. No single step's measured barrier was found. RPBE has no dispersion term, so can put a state that dispersion binds, as it does a large adsorbed molecule, far too high. The methods' agreement is therefore also counted without it. A search with twice the effort and another seed led DFT to a highest saddle or a product over 0.1 eV lower in 8 of 28 repeated cases (by up to 1.19 eV), and to another sort of outcome in 3. On bare oxides alone, it found a lower one in 4 of 7. "], "members": [{"member": "FeCl₂", "note": "Cl* + Hhfac → hfac* + HCl. hfac is hexafluoroacetylacetonate. H goes to a bridging Cl of the same Fe atom. In r²SCAN+rVV10 this path's own products lie 0.4 eV above the saddle. In r²SCAN+rVV10 another proposed path, which the kept run didn't follow, has a saddle 0.2 eV lower. HSE06-D3(BJ) is less sure here. Its own record lists a doubt.", "r²SCAN+rVV10": 1.08, "HSE06-D3(BJ)": 1.01, "rev-vdW-DF2": 1.01, "RPBE": 1.14}, {"member": "MgCl₂", "note": "Cl* + Hhfac → hfac* + HCl. hfac is hexafluoroacetylacetonate. H goes to a bridging Cl of the same Mg atom. No path was converged up to one of its minima, so a higher saddle may lie there. In r²SCAN+rVV10 another proposed path, which wasn't followed, has a saddle 0.3 eV lower. Its own record lists a doubt. It counts from the gas bound at another site.", "r²SCAN+rVV10": 0.89, "HSE06-D3(BJ)": 0.89, "rev-vdW-DF2": 0.76, "RPBE": 0.71, "ωB97M-V": 0.87}, {"member": "NiCl₂", "note": "No reliable value was found."}], "agreement": {"margin": 0.03, "all methods but RPBE": {"on_each_member's_sign": {"agree": 2, "disagree": 0}, "on_each_pair's_order": {"agree": 1, "disagree": 0}}, "all methods": {"on_each_member's_sign": {"agree": 2, "disagree": 0}, "on_each_pair's_order": {"agree": 1, "disagree": 0}}, "HSE06-D3(BJ) against r²SCAN+rVV10": {"on_each_member's_sign": {"agree": 2, "disagree": 0}, "on_each_pair's_order": {"agree": 1, "disagree": 0}, "mean_difference": -0.035, "mean_absolute_difference_as_percent_of_the_mean_size": 3.6, "mean_absolute_difference_in_changes_between_members_as_percent_of_their_mean_size": 36.8}, "rev-vdW-DF2 against r²SCAN+rVV10": {"on_each_member's_sign": {"agree": 2, "disagree": 0}, "on_each_pair's_order": {"agree": 1, "disagree": 0}, "mean_difference": -0.1, "mean_absolute_difference_as_percent_of_the_mean_size": 10.2, "mean_absolute_difference_in_changes_between_members_as_percent_of_their_mean_size": 31.6}, "RPBE against r²SCAN+rVV10": {"on_each_member's_sign": {"agree": 2, "disagree": 0}, "on_each_pair's_order": {"agree": 1, "disagree": 0}, "mean_difference": -0.06, "mean_absolute_difference_as_percent_of_the_mean_size": 12.2, "mean_absolute_difference_in_changes_between_members_as_percent_of_their_mean_size": 126.3}}}, {"quantity": "the adsorption energy, in eV", "methods_and_checks": ["A model of a step in thermal atomic layer etching. Materials and reagents are varied systematically, so this pair needn't be a known or workable etch. A star marks what is bound to the surface. Each gas is the one written molecule, though some would condense or form dimers, as those of Al and Ga do strongly. Plane-wave PAW DFT on slabs in the DFT code, with no zero-point terms. A learned potential proposed the structures, r²SCAN+rVV10 converged them, and any other method is a single point on those. This sort missed our check against the temperatures at which chlorosilanes begin to exchange Cl for F on fluoride powders, which tests only an order. Over 14 cases, the path's highest point over the free reagent in r²SCAN+rVV10 put 16 of 22 like pairs (73%) in the measured order, where the mark was 75% and chance gives 50%. No other reagent or sort of surface was tested. Si(CH₃)₄, which doesn't react, lay above SiCl₄ on 5 of the 5 fluorides that have both values, where the mark was 5 of 6. No single step's measured barrier was found. RPBE has no dispersion term, so can put a state that dispersion binds, as it does a large adsorbed molecule, far too high. The methods' agreement is therefore also counted without it. A search with twice the effort and another seed led DFT to a highest saddle or a product over 0.1 eV lower in 8 of 28 repeated cases (by up to 1.19 eV), and to another sort of outcome in 3. On bare oxides alone, it found a lower one in 4 of 7. "], "members": [{"member": "FeCl₂", "note": "Cl* + Hhfac → hfac* + HCl. hfac is hexafluoroacetylacetonate. HSE06-D3(BJ) is less sure here. Its own record lists a doubt.", "r²SCAN+rVV10": -0.83, "HSE06-D3(BJ)": -0.57, "rev-vdW-DF2": -0.57, "RPBE": 0.31}, {"member": "MgCl₂", "note": "Cl* + Hhfac → hfac* + HCl. hfac is hexafluoroacetylacetonate. Its own record lists a doubt.", "r²SCAN+rVV10": -0.88, "HSE06-D3(BJ)": -0.73, "rev-vdW-DF2": -0.68, "RPBE": 0.18, "ωB97M-V": -0.89}, {"member": "NiCl₂", "note": "Cl* + Hhfac → hfac* + HCl. hfac is hexafluoroacetylacetonate. Its own record lists a doubt.", "r²SCAN+rVV10": -0.82, "HSE06-D3(BJ)": -0.64, "rev-vdW-DF2": -0.58, "RPBE": 0.36}], "agreement": {"margin": 0.03, "all methods but RPBE": {"on_each_member's_sign": {"agree": 3, "disagree": 0}, "on_each_pair's_order": {"agree": 2, "disagree": 0, "too_close_to_tell": 1}}, "all methods": {"on_each_member's_sign": {"agree": 0, "disagree": 3}, "on_each_pair's_order": {"agree": 2, "disagree": 1}}, "HSE06-D3(BJ) against r²SCAN+rVV10": {"on_each_member's_sign": {"agree": 3, "disagree": 0}, "on_each_pair's_order": {"agree": 2, "disagree": 0, "too_close_to_tell": 1}, "mean_difference": 0.197, "mean_absolute_difference_as_percent_of_the_mean_size": 23.3, "mean_absolute_difference_in_changes_between_members_as_percent_of_their_mean_size": 183.3}, "rev-vdW-DF2 against r²SCAN+rVV10": {"on_each_member's_sign": {"agree": 3, "disagree": 0}, "on_each_pair's_order": {"agree": 2, "disagree": 0, "too_close_to_tell": 1}, "mean_difference": 0.233, "mean_absolute_difference_as_percent_of_the_mean_size": 27.7, "mean_absolute_difference_in_changes_between_members_as_percent_of_their_mean_size": 100.0}, "RPBE against r²SCAN+rVV10": {"on_each_member's_sign": {"agree": 0, "disagree": 3}, "on_each_pair's_order": {"agree": 2, "disagree": 0, "too_close_to_tell": 1}, "mean_difference": 1.13, "mean_absolute_difference_as_percent_of_the_mean_size": 133.6, "mean_absolute_difference_in_changes_between_members_as_percent_of_their_mean_size": 200.0}}}, {"quantity": "the reaction energy, in eV", "methods_and_checks": ["A model of a step in thermal atomic layer etching. Materials and reagents are varied systematically, so this pair needn't be a known or workable etch. A star marks what is bound to the surface. Each gas is the one written molecule, though some would condense or form dimers, as those of Al and Ga do strongly. Plane-wave PAW DFT on slabs in the DFT code, with no zero-point terms. A learned potential proposed the structures, r²SCAN+rVV10 converged them, and any other method is a single point on those. This sort missed our check against the temperatures at which chlorosilanes begin to exchange Cl for F on fluoride powders, which tests only an order. Over 14 cases, the path's highest point over the free reagent in r²SCAN+rVV10 put 16 of 22 like pairs (73%) in the measured order, where the mark was 75% and chance gives 50%. No other reagent or sort of surface was tested. Si(CH₃)₄, which doesn't react, lay above SiCl₄ on 5 of the 5 fluorides that have both values, where the mark was 5 of 6. No single step's measured barrier was found. RPBE has no dispersion term, so can put a state that dispersion binds, as it does a large adsorbed molecule, far too high. The methods' agreement is therefore also counted without it. A search with twice the effort and another seed led DFT to a highest saddle or a product over 0.1 eV lower in 8 of 28 repeated cases (by up to 1.19 eV), and to another sort of outcome in 3. On bare oxides alone, it found a lower one in 4 of 7. "], "members": [{"member": "FeCl₂", "note": "Cl* + Hhfac → hfac* + HCl. hfac is hexafluoroacetylacetonate. The surface after is in the lowest form that was found with the ligand on that atom, and not the path's own. Its own record lists a doubt.", "r²SCAN+rVV10": 0.2, "rev-vdW-DF2": 0.39, "RPBE": 0.86}, {"member": "MgCl₂", "note": "Cl* + Hhfac → hfac* + HCl. hfac is hexafluoroacetylacetonate. Its own record lists a doubt.", "r²SCAN+rVV10": 0.01, "HSE06-D3(BJ)": 0.16, "rev-vdW-DF2": 0.08, "RPBE": 0.57, "ωB97M-V": -0.02}, {"member": "NiCl₂", "note": "Cl* + Hhfac → hfac* + HCl. hfac is hexafluoroacetylacetonate. The surface after is in the lowest form that was found with the ligand on that atom, and not the path's own. Its own record lists a doubt.", "r²SCAN+rVV10": 0.32, "rev-vdW-DF2": 0.5, "RPBE": 1.04, "ωB97M-V": 0.3}], "agreement": {"margin": 0.03, "all methods but RPBE": {"on_each_member's_sign": {"agree": 2, "disagree": 0, "too_close_to_tell": 1}, "on_each_pair's_order": {"agree": 3, "disagree": 0}}, "all methods": {"on_each_member's_sign": {"agree": 2, "disagree": 0, "too_close_to_tell": 1}, "on_each_pair's_order": {"agree": 3, "disagree": 0}}, "rev-vdW-DF2 against r²SCAN+rVV10": {"on_each_member's_sign": {"agree": 2, "disagree": 0, "too_close_to_tell": 1}, "on_each_pair's_order": {"agree": 3, "disagree": 0}, "mean_difference": 0.147, "mean_absolute_difference_as_percent_of_the_mean_size": 83.0, "mean_absolute_difference_in_changes_between_members_as_percent_of_their_mean_size": 38.7}, "ωB97M-V against r²SCAN+rVV10": {"on_each_member's_sign": {"agree": 1, "disagree": 0, "too_close_to_tell": 1}, "on_each_pair's_order": {"agree": 1, "disagree": 0}, "mean_difference": -0.025, "mean_absolute_difference_as_percent_of_the_mean_size": 15.2, "mean_absolute_difference_in_changes_between_members_as_percent_of_their_mean_size": 3.2}, "RPBE against r²SCAN+rVV10": {"on_each_member's_sign": {"agree": 2, "disagree": 0, "too_close_to_tell": 1}, "on_each_pair's_order": {"agree": 3, "disagree": 0}, "mean_difference": 0.647, "mean_absolute_difference_as_percent_of_the_mean_size": 366.0, "mean_absolute_difference_in_changes_between_members_as_percent_of_their_mean_size": 51.6}}}]}